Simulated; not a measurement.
{"formula": "SnSe", "space_group": "Pnma", "property": "relaxed structure and ground state", "method": {"name": "SCAN", "program": "VASP 6.6.1", "in_general": "The crystal is relaxed with density functional theory in VASP, a plane-wave PAW code, using SCAN, a meta-GGA functional, with spin. DFT starts from a learned potential's guess (PET-MAD or PET-OMat) where that lies near the starting structure, and from the starting structure too where the guess goes far. A few collinear magnetic orders are tried wherever a moment survives, and the relaxation keeps the starting symmetry unless such an order lowers it. All this is at 0 K, for perfectly ordered crystals, without zero-point energy, spin–orbit coupling, a Hubbard U or long-range dispersion forces. VASP gives the energies, forces and stresses, and our own optimiser moves the atoms and the cell, with the stress corrected for the finite cutoff."}, "structure": {"cell": {"a": 11.57, "b": 4.106, "c": 4.698}, "sites": [["Sn", "4c", 0.1178, 0.25, 0.1256], ["Se", "4c", 0.3525, 0.25, 0.013]], "relaxed_in": "SCAN", "starting_structure": "a calculated one from the Materials Project", "before_relaxation": {"space_group": "Pnma", "cell": {"a": 11.664, "b": 4.126, "c": 4.701}, "sites": [["Sn", "4c", 0.1188, 0.25, 0.1234], ["Se", "4c", 0.3514, 0.25, 0.0092]]}}, "values": {"volume_Å3_per_atom": 27.89, "density_g_per_cm3": 5.88, "formation_energy_eV_per_atom": -0.409, "band_gap_eV": 0.87, "least_direct_gap_eV": 1.23, "magnetic_order": "none"}, "notes_on_the_results": {"notes": ["Relaxed SnSe: space group Pnma, 8 atoms in the primitive cell, 27.89 Å³ per atom, 5.88 g/cm³", "Neighbours: Sn has 3 Se at 2.77 Å [SnSe₃ trigonal pyramid]. Se has 3 Sn at 2.77 Å. The shortest Sn–Sn distance is 3.61 Å.", "The strongest bonds, judged by their lengths, form layers, and the shortest contact between those is Sn–Se at 3.51 Å.", "Formation energy: −0.409 eV per atom, from grey Sn (space group Fd-3m) and trigonal Se (space group P3_121).", "Magnetism: no moments survive from a start with parallel spins.", "Band gap (SCAN): 0.87 eV, indirect, from a point near k = (0.03, 0, 0.32) to a point near k = (0, 0.33, 0). The least direct gap is 1.23 eV, at a point near k = (0, 0.32, 0). Here k is in the reciprocal axes of the conventional cell."]}, "run_times": {"this_calculation": ["VASP, SCAN single point (8 atoms, 24 k-points, spin-polarised, light settings): 2.8 min on 4 vCPUs (Intel Xeon).", "The learned potential PET-OMat, finite-difference Hessian to precondition DFT's relaxation, 2 runs (8 atoms): 8 to 12 s each on 4 vCPUs.", "VASP, SCAN relaxation (8 atoms, 24 k-points, 7 steps): 12 min on 4 vCPUs (Intel Xeon).", "VASP, SCAN relaxation (8 atoms, 100 k-points, 5 steps): 7.7 min on 16 vCPUs (Intel Xeon).", "VASP, SCAN single point with band energies (8 atoms, 40 k-points, bands at 181 k-points): 16 min on 4 vCPUs (Intel Xeon).", "Together these used 4.1 vCPU-hours."]}}